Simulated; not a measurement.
{"formula": "KBiCu2S3", "space_group": "P-1", "property": "refractive index and optical absorption", "method": {"name": "r²SCAN by independent particles, moved to HSE06's gap, without excitons, local fields, phonons or spin–orbit coupling", "program": "dft", "known_error": "In our tests on 54 crystals with direct gaps over 1.2 eV, it missed the refractive index measured below the gap by 3% on average, while Abbe numbers were about a quarter too high, and absorption near the edge was often only half the measured."}, "notes": ["If p, d or f levels of Bi form a band edge, spin–orbit coupling mixes them, which can brighten a weak or forbidden transition, though not one that parity forbids, and can shrink the spread between polarisations.", "The onsets share the error of HSE06's gap. In our tests on 56 compounds of Tl, Pb or Bi, HSE06 without spin–orbit coupling missed the measured gap by 0.5 eV on average, and was usually too wide.", "The remaining notes are on the crystal's structure and ground state.", "r²SCAN puts Cu's and Ag's filled d levels too high, so such a compound's gap is typically 0.6 to 1.1 eV too narrow, and can close.", "With spin–orbit coupling a gap in r²SCAN is usually too narrow, so it needn't be nearer the real one than the gap without."], "caution": "Some of these results are doubtful; see the notes after them.", "values": {"refractive_index_at_long_wavelengths": 2.86, "electronic_permittivity": 8.19, "refractive_index_at_589_nm": 3.65, "refractive_index_at_589_nm_by_polarisation": {"at 15° from b": 3.09, "at 14° from a": 3.71, "nearly perpendicular to the ab plane": 4.08}, "birefringence_at_long_wavelengths": 0.397, "birefringence_at_589_nm": 0.991, "abbe_number": null, "onset_of_direct_absorption_at_1_per_μm_eV": 1.56, "onset_above_band_gap_eV": 0.12, "onset_of_direct_absorption_at_10_per_μm_eV": 2.1, "direct_absorption_at_589_nm_per_μm": 10, "efficiency_of_an_ideal_solar_cell_0.5_μm_thick_by_direct_absorption_percent": 29.1}, "structure": {"cell": {"a": 6.469, "b": 9.231, "c": 10.506, "alpha": 89.94, "beta": 90.67, "gamma": 90.91}, "sites": [["K", "2i", 0.1971, 0.4237, 0.1351], ["K", "2i", 0.298, 0.5663, 0.6255], ["Bi", "2i", 0.0328, 0.8164, 0.3519], ["Bi", "2i", 0.4678, 0.96, 0.8476], ["Cu", "2i", 0.0081, 0.8704, 0.6731], ["Cu", "2i", 0.0773, 0.8383, 0.0418], ["Cu", "2i", 0.4226, 0.1613, 0.5338], ["Cu", "2i", 0.4769, 0.2786, 0.8649], ["S", "2i", 0.1282, 0.0687, 0.1382], ["S", "2i", 0.1344, 0.3163, 0.8423], ["S", "2i", 0.1569, 0.2967, 0.4477], ["S", "2i", 0.3394, 0.9273, 0.6158], ["S", "2i", 0.3463, 0.714, 0.9484], ["S", "2i", 0.385, 0.6874, 0.3298]], "relaxed_in": "r²SCAN", "starting_structure": "a calculated one from the Materials Project"}, "ground_state": {"method": "r²SCAN", "program": "dft", "energy_above_hull_meV_per_atom": 35, "magnetic_order": "none"}, "notes_on_the_results": {"notes": ["Every transition is moved up by 0.63 eV, which makes the least direct gap 1.44 eV, as in HSE06. That is also its band gap.", "The transition across r²SCAN's least direct gap, at Γ, is weak: its Kane energy 2|p|²/m is 0.05 eV, as a mean over polarisations. The first transition at that point whose mean Kane energy is 1 eV or more lies 2.03 eV higher.", "Some polarisation reaches 1 per μm at 1.47 eV, and at 1.97 eV all of them do, a spread of 0.50 eV. The first polarisation lies at 26° from a and the last at 12° from b, 86° apart.", "Up to 8 eV, the mean ε₂, smoothed by 0.1 eV, has peaks of 8.3 at 3.7 eV and 7.7 at 6.4 eV.", "Light of 589 nm lies above the direct gap, so the index there is the real part of a complex one, which we haven't tested and which can change fast with the wavelength. The mean index doesn't rise from 656 nm to 486, where it is 3.39 and 3.37, so it has no Abbe number.", "Sunlight (AM1.5G) offers 31.2 mA/cm² above the band gap of 1.44 eV, of which a film 500 nm thick on a mirror, with no reflection at its front, absorbs 27.7. With only the radiative loss of a perfect absorber with that gap, a film's efficiency would be 29.1%.", "Spin–orbit coupling, which is left out, narrows the least direct gap by 0.18 eV, and may move the onsets by as much.", "The remaining notes are on the crystal's structure and ground state.", "The ground state's band edges weren't searched for again with spin–orbit coupling, so its gap with that may be too wide."]}, "run_times": {"this_property": ["HSE06 single point with band energies (28 atoms, 18 k-points, bands at 7 k-points): 59 s on 32 vCPUs (AMD EPYC).", "r²SCAN single point with independent-particle optics (28 atoms, 60 k-points, 30-point k-mesh for the optics, 277 bands, k·p interpolation between the k-points): 91 s on 16 vCPUs (AMD EPYC).", "r²SCAN single point with independent-particle optics (28 atoms, 60 k-points, 1 k-point for the optics, 41 empty bands): 50 s on 16 vCPUs (AMD EPYC).", "Together these used 69 vCPU-minutes."]}}